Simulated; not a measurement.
{"formula": "Fe4InSb12", "space_group": "Im-3", "property": "Bader charges", "method": {"name": "r²SCAN, with Bader's analysis of the density", "program": "our DFT code", "known_error": "In our tests on over 100 crystals, our DFT code's and VASP's mean charges of an element differed by 0.01 e in the median, and by about 0.3 e at most, in perchlorates, where our DFT code's match a calculation with all the electrons."}, "notes": ["A Bader charge is not an oxidation state: in a salt it's usually smaller, and in an alloy it also counts how the atoms share the space.", "Our own script averages the atoms' charges, and gives any maximum of the density on a bond between two like atoms of a non-metal or metalloid to those atoms.", "Electrons between the atoms, as in an electride, count as an atom's unless the density has a maximum there.", "The values leave out spin–orbit coupling.", "The remaining notes are on the crystal's structure and ground state.", "r²SCAN puts the magnetic metals Cr, Fe and Co too low in energy beside many of their compounds, so one that has been made can seem unstable, most of all where that element is among its competing phases.", "r²SCAN can give a metal moments that are too large, or that the real one lacks, and can choose the wrong order."], "structure": {"cell": {"a": 9.246}, "sites": [["Fe", "8c", 0.25, 0.25, 0.25], ["In", "2a", 0, 0, 0], ["Sb", "24g", 0, 0.1583, 0.3383]], "relaxed_in": "r²SCAN", "starting_structure": "a calculated one from the Alexandria database"}, "values": {"mean_charges_e": {"Fe": 0.08, "In": 0.45, "Sb": -0.06}, "mean_basin_volumes_Å3": {"Fe": 13.6, "In": 24.3, "Sb": 26.4}}, "ground_state": {"method": "r²SCAN", "program": "our DFT code", "energy_above_hull_meV_per_atom": 78, "magnetic_order": "antiferromagnetic"}, "run_times": {"this_property": ["Our DFT code, r²SCAN single point with Bader charges (34 atoms, 108 k-points, spin-polarised): 88 s on 16 vCPUs (AMD EPYC)."]}}